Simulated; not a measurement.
{"formula": "Pd6PtGe2", "space_group": "R-3m", "property": "orbital make-up of the electronic states", "method": {"name": "r²SCAN, with Löwdin's projections of the states", "program": "our DFT code", "known_error": "In our tests on 61 crystals, our DFT code and VASP agreed within 0.05 eV on a centre and 1 point on a share nine times in ten, but another choice of orbitals often changes a share by 10 to 60% of itself, and typically moves a centre by 0.1 eV, or by 0.3 for an early metal's d and 0.7 for a metal's p."}, "notes": ["Our DFT code projects the states on free atoms' orbitals, made orthogonal by Löwdin's method, and our own script averages over energy, so counts and shares are approximate.", "A shell's centre is the mean energy of the middle 80% of its filled states, over all its element's atoms, and its marks are the means around their 10% and 90% points. Its count includes its share of the bonds, so a formally empty shell has one too.", "Energies are from the Fermi level, and states are counted down to −12 eV, or −17 for Ge 4s and Ge 4p. A shell may have gaps between its marks, so its centre is a mean and needn't be a level. Weight in a distant band can pull a mark far out, and the centre too.", "Densities of states are of both spins, and are converged to about 5%, except beside narrow peaks and in dips. Those at the Fermi level are averaged over about 0.1 eV, so beside a steep edge they take in its tail.", "The rest of the states lies in shells that aren't named, such as most elements' outer s, or in no orbital, as between the atoms. Most metals' empty p shells aren't projected on, so their neighbours' counts and shares take in part of that weight.", "These states are calculated without spin–orbit coupling, which would split Pt 5d."], "values": {"filled_shells": {"Pd 4d": {"electrons_per_atom": 9.3, "centre_eV": -2.98, "lower_mark_eV": -5.1, "upper_mark_eV": -1.2}, "Pt 5d": {"electrons_per_atom": 9.0, "centre_eV": -3.47, "lower_mark_eV": -5.5, "upper_mark_eV": -0.9}, "Ge 4s": {"electrons_per_atom": 1.4, "centre_eV": -9.56, "lower_mark_eV": -10.7, "upper_mark_eV": -2.9}, "Ge 4p": {"electrons_per_atom": 2.7, "centre_eV": -4.43, "lower_mark_eV": -6.2, "upper_mark_eV": -1.1}}, "states_at_the_fermi_level_per_eV_per_atom": 0.41, "mean_states_per_eV_per_atom_in_ranges_from_the_fermi_level": {"−1.5 to 0 eV": 0.96, "−0.3 to 0 eV": 0.43, "0 to 0.3 eV": 0.46, "0 to 1.5 eV": 0.4}, "shares_at_the_fermi_level_percent": {"Pd 4d": 48, "Ge 4p": 19, "Pt 5d": 15, "Ge 4s": 4, "the rest": 14}, "states_at_the_fermi_level_per_eV_per_atom_of_its_element": {"Pd 4d": 0.3, "Pt 5d": 0.57, "Ge 4s": 0.078, "Ge 4p": 0.35}}, "structure": {"cell": {"a": 4.346, "c": 25.447}, "sites": [["Pd", "6c", 0, 0, 0.1947], ["Pd", "6c", 0, 0, 0.3013], ["Pd", "6c", 0, 0, 0.4159], ["Pt", "3a", 0, 0, 0], ["Ge", "6c", 0, 0, 0.0988]], "relaxed_in": "r²SCAN", "starting_structure": "a calculated one from the Alexandria database"}, "ground_state": {"method": "r²SCAN", "program": "our DFT code", "energy_above_hull_meV_per_atom": 74, "magnetic_order": "none"}, "notes_on_the_results": {"notes": ["Within 1.5 eV of the Fermi level the density of states, per eV and atom and averaged over about 0.1 eV, is highest (2.06) at −1.15 eV. Within 1.5 eV of the Fermi level it is lowest (0.29) at the upper end of that range."]}, "run_times": {"this_property": ["Our DFT code, r²SCAN single point with density of states (9 atoms, 10×10×10 k-mesh, 18×18×18 k-mesh for the density of states): 40 s on 16 vCPUs (AMD EPYC)."]}}